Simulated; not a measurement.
{"material": "amorphous Mg₀.₇In₀.₃O₁.₁₅ on Ge", "family": "amorphous insulators on silicon, germanium and other cubic channels", "design": {"channel": "Ge", "host": "Mg", "guest": "In", "share": 0.3, "nitrogen": 0}, "what": "one periodic stack of amorphous Mg₀.₇In₀.₃O₁.₁₅ and Ge(001), with two interfaces", "formula": "In22Mg51Ge88O100", "method": "A stack is periodic, with two abrupt interfaces on Ge(001), and has no native oxide, interlayer, hydrogen or fixed charge. The insulator has just enough extra anions to take the electrons of the faces' cut bonds. The insulator was melted and quenched between the faces by the learned potential PET-MAD, with every mass set to 25 u, under restraints that keep the channel whole, its back bonds free of anions, the anions apart and the film unpolarised. Then r²SCAN relaxed it for up to about eight steps at one k-point, with the channel's inner planes held, and lined up the two sides by the potentials at their atoms. The insulator's edges are medians over 6 cells of the glass alone, which PET-MAD quenched and r²SCAN relaxed. They are from PBE0 with 1/ε∞ of exact exchange, in one snapshot of PET-MAD's zero-point and 300 K vibrations. The channel's edges are HSE06's at r²SCAN's lattice, with the valence edge raised as spin–orbit coupling raises r²SCAN's. The code is our DFT code, but for the channel's lattice and spin–orbit shift and the glass's ε∞, which are VASP's.", "check_against_measurements": {"summary": "This method failed its check, against internal photoemission from one group on 12 channels and photoemission from seven groups on silicon. Between channels, a change in the insulator's conduction edge over the channel's valence edge was 0.68 eV off (root mean square), where 0.5 was allowed and predicting no change gives 0.70. A change of insulator was 0.69 eV off for electrons, against 0.64, and 0.87 for holes, against 0.92. Without silica, both were about twice as far off as predicting no change. Against internal photoemission, the conduction edges of insulators other than silica lay 0.5 eV too low on silicon, on average, and 0.5 eV too high on germanium. Barriers for holes were 0.7 eV too high on average, and Al₂O₃'s and HfO₂'s on silicon 0.9 to 2.3 eV too high. Nine of the alloy channels weren't compared, SiGe among them. The channel's gap, which the barrier for electrons subtracts, is unchecked, as are the density, the permittivity and the bonds.", "properties": {}}, "caveats": ["The potential feels no long-range field, and it sets where the ions near the interface end up, and so the interface's dipole. Melting eight pairs again in r²SCAN moved their mean barriers by up to 0.7 eV, and the standard errors leave that out.", "A stack has a gap if r²SCAN gives it over 0.3 eV at its one k-point. The others are averaged in, and the mean is unsound if they are the majority.", "By our own rule, a cell is partly crystallised if its cations' strongest Bragg peak is over half a perfect crystal's. Glassy ones have 0.15 to 0.4 of it, and some lie between.", "The hybrid's gaps of these glasses can miss those of real films by about 2 eV either way. Silica's is 9.9 eV against a measured 8.9 (Afanas'ev and Stesmans, 2000)."], "this_stack": {"electron_barrier_ev": 0.262, "hole_barrier_ev": 3.166, "r2scan_gap_at_one_k_point_ev": 0.743}, "mean_of_all_stacks": {"electron_barrier_ev": 0.277, "hole_barrier_ev": 3.152, "percent_with_a_gap": 80.0}, "partly_crystallised": false, "strongest_bragg_peak_of_the_cations": 0.155, "mean_atom_of_the_channel_faces": {"bonds_to_insulator_anions": 2.188, "bonds_to_insulator_cations": 0.188, "bonds_along_the_face": 0.0, "share_with_under_four_bonds": 0.0}, "largest_force_left_ev_angstrom": 0.087, "quench_ps": 13.8, "structure_from_learned_potential": {"lattice_angstrom": [[11.361, 0.0, 0.0], [0.0, 11.361, 0.0], [0.0, 0.0, 33.253]], "sites_fractional": [["Ge", 0.0108, 0.9963, 0.4335], ["Ge", 0.3037, 0.2984, 0.434], ["Ge", 0.9861, 0.5203, 0.4316], ["Ge", 0.2886, 0.7557, 0.4317], ["Ge", 0.4738, 0.9885, 0.4316], ["Ge", 0.7764, 0.2921, 0.4312], ["Ge", 0.5097, 0.4995, 0.4188], ["Ge", 0.7728, 0.8383, 0.4392], ["Ge", 0.1334, 0.3891, 0.3936], ["Ge", 0.3767, 0.1357, 0.3878], ["Ge", 0.1398, 0.8746, 0.3894], ["Ge", 0.3846, 0.6321, 0.3809], ["Ge", 0.6414, 0.3772, 0.3804], ["Ge", 0.8859, 0.1343, 0.3916], ["Ge", 0.6243, 0.8856, 0.3871], ["Ge", 0.8667, 0.655, 0.387], ["Ge", 0.0094, 0.2568, 0.3463], ["Ge", 0.2543, 0.0053, 0.3442], ["Ge", 0.0076, 0.756, 0.3438], ["Ge", 0.2497, 0.5044, 0.3434], ["Ge", 0.5051, 0.251, 0.3425], ["Ge", 0.7552, 0.0109, 0.345], ["Ge", 0.5095, 0.757, 0.3409], ["Ge", 0.7628, 0.5116, 0.3415], ["Ge", 0.125, 0.125, 0.2989], ["Ge", 0.375, 0.375, 0.2989], ["Ge", 0.125, 0.625, 0.2989], ["Ge", 0.375, 0.875, 0.2989], ["Ge", 0.625, 0.125, 0.2989], ["Ge", 0.875, 0.375, 0.2989], ["Ge", 0.625, 0.625, 0.2989], ["Ge", 0.875, 0.875, 0.2989], ["Ge", 0.0, 0.0, 0.2562], ["Ge", 0.25, 0.25, 0.2562], ["Ge", 0.0, 0.5, 0.2562], ["Ge", 0.25, 0.75, 0.2562], ["Ge", 0.5, 0.0, 0.2562], ["Ge", 0.75, 0.25, 0.2562], ["Ge", 0.5, 0.5, 0.2562], ["Ge", 0.75, 0.75, 0.2562], ["Ge", 0.125, 0.375, 0.2135], ["Ge", 0.375, 0.125, 0.2135], ["Ge", 0.125, 0.875, 0.2135], ["Ge", 0.375, 0.625, 0.2135], ["Ge", 0.625, 0.375, 0.2135], ["Ge", 0.875, 0.125, 0.2135], ["Ge", 0.625, 0.875, 0.2135], ["Ge", 0.875, 0.625, 0.2135], ["Ge", 0.0, 0.25, 0.1708], ["Ge", 0.25, 0.0, 0.1708], ["Ge", 0.0, 0.75, 0.1708], ["Ge", 0.25, 0.5, 0.1708], ["Ge", 0.5, 0.25, 0.1708], ["Ge", 0.75, 0.0, 0.1708], ["Ge", 0.5, 0.75, 0.1708], ["Ge", 0.75, 0.5, 0.1708], ["Ge", 0.125, 0.125, 0.1281], ["Ge", 0.375, 0.375, 0.1281], ["Ge", 0.125, 0.625, 0.1281], ["Ge", 0.375, 0.875, 0.1281], ["Ge", 0.625, 0.125, 0.1281], ["Ge", 0.875, 0.375, 0.1281], ["Ge", 0.625, 0.625, 0.1281], ["Ge", 0.875, 0.875, 0.1281], ["Ge", 0.0087, 0.9946, 0.0841], ["Ge", 0.2627, 0.236, 0.0852], ["Ge", 0.0085, 0.4934, 0.0875], ["Ge", 0.2591, 0.7397, 0.0828], ["Ge", 0.5066, 0.9943, 0.0829], ["Ge", 0.7523, 0.2432, 0.0842], ["Ge", 0.5051, 0.4963, 0.0835], ["Ge", 0.7415, 0.7546, 0.0849], ["Ge", 0.136, 0.3657, 0.0467], ["Ge", 0.3673, 0.0942, 0.0384], ["Ge", 0.1324, 0.8639, 0.0405], ["Ge", 0.3851, 0.6147, 0.0359], ["Ge", 0.6214, 0.3601, 0.0407], ["Ge", 0.8797, 0.114, 0.0416], ["Ge", 0.6189, 0.8635, 0.0344], ["Ge", 0.8726, 0.6186, 0.0514], ["Ge", 0.9967, 0.262, 0.0038], ["Ge", 0.2445, 0.9526, 0.9818], ["Ge", 0.9878, 0.7332, 0.006], ["Ge", 0.2758, 0.4505, 0.997], ["Ge", 0.4834, 0.2357, 0.9961], ["Ge", 0.7902, 0.9612, 0.9976], ["Ge", 0.4776, 0.7507, 0.9812], ["Ge", 0.7798, 0.4774, 0.0076], ["In", 0.607, 0.2567, 0.7908], ["O", 0.2514, 0.4734, 0.8529], ["O", 0.0526, 0.056, 0.4802], ["Mg", 0.1593, 0.1728, 0.5043], ["O", 0.5348, 0.4299, 0.902], ["In", 0.9935, 0.8056, 0.8406], ["Mg", 0.7954, 0.137, 0.9075], ["In", 0.388, 0.9758, 0.655], ["Mg", 0.428, 0.3248, 0.5201], ["O", 0.1098, 0.5239, 0.5665], ["Mg", 0.3631, 0.9995, 0.7515], ["O", 0.0362, 0.7584, 0.7213], ["O", 0.1632, 0.465, 0.7643], ["O", 0.9798, 0.3324, 0.8258], ["In", 0.0508, 0.9106, 0.6325], ["Mg", 0.8897, 0.2255, 0.79], ["In", 0.6996, 0.847, 0.5251], ["O", 0.7913, 0.4092, 0.6701], ["O", 0.5194, 0.4795, 0.5306], ["O", 0.2042, 0.9149, 0.7507], ["O", 0.0649, 0.2591, 0.9558], ["O", 0.3675, 0.8819, 0.4526], ["O", 0.435, 0.9581, 0.5779], ["O", 0.4164, 0.909, 0.8818], ["Mg", 0.5327, 0.4682, 0.8408], ["Mg", 0.8312, 0.4055, 0.8629], ["In", 0.6634, 0.542, 0.6547], ["O", 0.5056, 0.1369, 0.7518], ["O", 0.2148, 0.1626, 0.8745], ["Mg", 0.0745, 0.4601, 0.8495], ["O", 0.0725, 0.2952, 0.5364], ["In", 0.9904, 0.2073, 0.5872], ["Mg", 0.3984, 0.6583, 0.669], ["Mg", 0.0351, 0.4435, 0.9463], ["Mg", 0.6497, 0.1096, 0.4969], ["O", 0.7167, 0.2605, 0.4782], ["O", 0.9679, 0.4855, 0.8948], ["O", 0.8797, 0.594, 0.7423], ["In", 0.7649, 0.9963, 0.8342], ["O", 0.2865, 0.267, 0.4857], ["Mg", 0.3727, 0.2294, 0.7282], ["O", 0.3225, 0.8107, 0.6665], ["O", 0.7207, 0.9559, 0.4694], ["Mg", 0.58, 0.2406, 0.8863], ["O", 0.5976, 0.3962, 0.6169], ["O", 0.3016, 0.6543, 0.473], ["O", 0.7322, 0.5255, 0.9588], ["O", 0.1679, 0.2283, 0.6101], ["O", 0.6787, 0.8223, 0.5937], ["Mg", 0.8883, 0.6279, 0.9146], ["O", 0.8557, 0.4294, 0.4463], ["In", 0.1575, 0.1454, 0.6686], ["O", 0.4937, 0.0531, 0.4791], ["In", 0.0983, 0.2856, 0.7645], ["In", 0.576, 0.0921, 0.5884], ["Mg", 0.7034, 0.8384, 0.6558], ["Mg", 0.3399, 0.176, 0.8275], ["Mg", 0.2098, 0.7898, 0.7108], ["O", 0.1044, 0.7969, 0.5168], ["O", 0.2115, 0.4609, 0.9477], ["Mg", 0.2351, 0.8957, 0.806], ["Mg", 0.6034, 0.7475, 0.7363], ["O", 0.3299, 0.7568, 0.8117], ["In", 0.9576, 0.4443, 0.5328], ["O", 0.5252, 0.7924, 0.5197], ["Mg", 0.9715, 0.3717, 0.6844], ["O", 0.7535, 0.2979, 0.9003], ["O", 0.6886, 0.6747, 0.7807], ["Mg", 0.8519, 0.7516, 0.6016], ["O", 0.0255, 0.0201, 0.6889], ["Mg", 0.1297, 0.5957, 0.6229], ["O", 0.5178, 0.6426, 0.6228], ["O", 0.7884, 0.6746, 0.6515], ["Mg", 0.763, 0.3014, 0.7149], ["O", 0.2543, 0.6805, 0.8981], ["In", 0.1933, 0.6477, 0.5253], ["O", 0.4925, 0.8691, 0.7563], ["In", 0.0544, 0.6082, 0.7588], ["O", 0.4431, 0.5059, 0.7849], ["Mg", 0.7419, 0.5601, 0.4729], ["Mg", 0.0882, 0.9584, 0.5313], ["O", 0.8591, 0.9143, 0.6362], ["O", 0.0322, 0.1166, 0.7852], ["O", 0.5793, 0.5823, 0.4563], ["O", 0.3556, 0.6601, 0.5553], ["O", 0.8111, 0.0221, 0.9497], ["O", 0.5084, 0.6438, 0.8619], ["Mg", 0.8214, 0.9846, 0.5816], ["In", 0.4312, 0.5179, 0.5869], ["O", 0.5641, 0.2268, 0.5405], ["O", 0.7774, 0.7263, 0.4775], ["O", 0.5701, 0.2261, 0.9526], ["O", 0.9044, 0.3898, 0.9886], ["Mg", 0.0599, 0.1021, 0.8452], ["Mg", 0.2254, 0.231, 0.9357], ["O", 0.6457, 0.3817, 0.7448], ["O", 0.0203, 0.6385, 0.9638], ["O", 0.3145, 0.0896, 0.701], ["In", 0.8523, 0.0762, 0.6678], ["O", 0.2912, 0.6333, 0.7208], ["O", 0.1437, 0.2997, 0.7015], ["Mg", 0.9419, 0.6548, 0.6811], ["O", 0.7003, 0.4186, 0.8219], ["Mg", 0.7459, 0.5104, 0.7725], ["Mg", 0.3929, 0.9538, 0.5163], ["Mg", 0.4103, 0.7486, 0.9006], ["Mg", 0.1233, 0.7363, 0.9272], ["O", 0.0142, 0.5709, 0.4837], ["O", 0.0231, 0.732, 0.6262], ["O", 0.4245, 0.3939, 0.4473], ["Mg", 0.1922, 0.3669, 0.5763], ["O", 0.7886, 0.5105, 0.5261], ["O", 0.4021, 0.3682, 0.694], ["O", 0.9682, 0.7763, 0.8998], ["O", 0.8727, 0.8254, 0.5479], ["Mg", 0.4669, 0.8831, 0.8206], ["O", 0.6937, 0.0236, 0.5452], ["Mg", 0.9466, 0.7532, 0.4993], ["O", 0.7467, 0.1408, 0.7979], ["In", 0.2326, 0.4665, 0.6953], ["In", 0.6157, 0.0057, 0.7246], ["O", 0.3548, 0.3194, 0.9781], ["O", 0.0732, 0.6456, 0.8214], ["Mg", 0.4421, 0.3126, 0.6345], ["O", 0.74, 0.1336, 0.7102], ["Mg", 0.3332, 0.5177, 0.9084], ["O", 0.0582, 0.5211, 0.6728], ["In", 0.2589, 0.9888, 0.8927], ["Mg", 0.951, 0.9328, 0.926], ["O", 0.7307, 0.8519, 0.7176], ["O", 0.2812, 0.2603, 0.7794], ["O", 0.2416, 0.0461, 0.5336], ["O", 0.8933, 0.8785, 0.7959], ["Mg", 0.661, 0.7011, 0.8369], ["O", 0.1352, 0.9092, 0.9408], ["O", 0.92, 0.3136, 0.7398], ["Mg", 0.2404, 0.646, 0.8425], ["O", 0.6349, 0.8698, 0.8428], ["Mg", 0.6596, 0.3722, 0.9404], ["O", 0.3491, 0.8387, 0.9683], ["O", 0.9127, 0.0417, 0.8743], ["Mg", 0.0413, 0.9714, 0.7479], ["Mg", 0.3031, 0.4201, 0.7997], ["O", 0.897, 0.8454, 0.9824], ["O", 0.4827, 0.2774, 0.837], ["O", 0.941, 0.2313, 0.6481], ["Mg", 0.2869, 0.0979, 0.5874], ["O", 0.5472, 0.6117, 0.703], ["O", 0.2887, 0.0744, 0.9506], ["O", 0.5736, 0.7965, 0.9381], ["O", 0.4428, 0.6225, 0.9475], ["Mg", 0.7662, 0.3019, 0.6247], ["O", 0.355, 0.015, 0.811], ["O", 0.2911, 0.5371, 0.6375], ["O", 0.9316, 0.8625, 0.4471], ["O", 0.7553, 0.6261, 0.8791], ["In", 0.4987, 0.7863, 0.5833], ["In", 0.6074, 0.6052, 0.9154], ["Mg", 0.3875, 0.6635, 0.7687], ["O", 0.6513, 0.0802, 0.8813], ["Mg", 0.4692, 0.6332, 0.5018], ["Mg", 0.5041, 0.4649, 0.7308], ["O", 0.566, 0.9464, 0.6663], ["O", 0.8485, 0.3278, 0.5723], ["O", 0.2085, 0.001, 0.6294], ["O", 0.995, 0.0264, 0.5781], ["In", 0.6757, 0.3733, 0.5426], ["O", 0.3594, 0.3522, 0.5767], ["Mg", 0.83, 0.7619, 0.7561], ["O", 0.1286, 0.9317, 0.849], ["O", 0.429, 0.1458, 0.6235], ["O", 0.7401, 0.1292, 0.6168], ["Mg", 0.5814, 0.9333, 0.8982]]}, "structure_after_r2scan": {"lattice_angstrom": [[11.361, 0.0, 0.0], [0.0, 11.361, 0.0], [0.0, 0.0, 33.253]], "sites_fractional": [["Ge", 0.9963, 0.9963, 0.431], ["Ge", 0.2895, 0.2986, 0.4306], ["Ge", 0.9744, 0.519, 0.4291], ["Ge", 0.2744, 0.7588, 0.428], ["Ge", 0.4583, 0.9922, 0.4304], ["Ge", 0.766, 0.291, 0.4298], ["Ge", 0.4971, 0.5007, 0.4161], ["Ge", 0.7521, 0.8522, 0.4404], ["Ge", 0.1244, 0.391, 0.392], ["Ge", 0.3667, 0.1369, 0.386], ["Ge", 0.126, 0.8747, 0.3878], ["Ge", 0.3756, 0.6346, 0.3791], ["Ge", 0.6334, 0.3791, 0.3797], ["Ge", 0.8778, 0.136, 0.3902], ["Ge", 0.6138, 0.892, 0.3868], ["Ge", 0.8537, 0.6539, 0.3865], ["Ge", 0.0058, 0.2558, 0.3449], ["Ge", 0.2489, 0.0014, 0.343], ["Ge", 0.9997, 0.7503, 0.3429], ["Ge", 0.246, 0.5023, 0.3419], ["Ge", 0.5014, 0.2488, 0.3416], ["Ge", 0.751, 0.0095, 0.344], ["Ge", 0.5077, 0.7561, 0.3405], ["Ge", 0.7611, 0.5084, 0.3406], ["Ge", 0.125, 0.125, 0.2989], ["Ge", 0.375, 0.375, 0.2989], ["Ge", 0.125, 0.625, 0.2989], ["Ge", 0.375, 0.875, 0.2989], ["Ge", 0.625, 0.125, 0.2989], ["Ge", 0.875, 0.375, 0.2989], ["Ge", 0.625, 0.625, 0.2989], ["Ge", 0.875, 0.875, 0.2989], ["Ge", 0.0, 0.0, 0.2562], ["Ge", 0.25, 0.25, 0.2562], ["Ge", 0.0, 0.5, 0.2562], ["Ge", 0.25, 0.75, 0.2562], ["Ge", 0.5, 0.0, 0.2562], ["Ge", 0.75, 0.25, 0.2562], ["Ge", 0.5, 0.5, 0.2562], ["Ge", 0.75, 0.75, 0.2562], ["Ge", 0.125, 0.375, 0.2135], ["Ge", 0.375, 0.125, 0.2135], ["Ge", 0.125, 0.875, 0.2135], ["Ge", 0.375, 0.625, 0.2135], ["Ge", 0.625, 0.375, 0.2135], ["Ge", 0.875, 0.125, 0.2135], ["Ge", 0.625, 0.875, 0.2135], ["Ge", 0.875, 0.625, 0.2135], ["Ge", 0.0, 0.25, 0.1708], ["Ge", 0.25, 0.0, 0.1708], ["Ge", 0.0, 0.75, 0.1708], ["Ge", 0.25, 0.5, 0.1708], ["Ge", 0.5, 0.25, 0.1708], ["Ge", 0.75, 0.0, 0.1708], ["Ge", 0.5, 0.75, 0.1708], ["Ge", 0.75, 0.5, 0.1708], ["Ge", 0.125, 0.125, 0.1281], ["Ge", 0.375, 0.375, 0.1281], ["Ge", 0.125, 0.625, 0.1281], ["Ge", 0.375, 0.875, 0.1281], ["Ge", 0.625, 0.125, 0.1281], ["Ge", 0.875, 0.375, 0.1281], ["Ge", 0.625, 0.625, 0.1281], ["Ge", 0.875, 0.875, 0.1281], ["Ge", 0.0043, 0.9972, 0.0844], ["Ge", 0.258, 0.2391, 0.0846], ["Ge", 0.003, 0.4969, 0.0876], ["Ge", 0.254, 0.7435, 0.0827], ["Ge", 0.5015, 0.9978, 0.0826], ["Ge", 0.7476, 0.2467, 0.0843], ["Ge", 0.5003, 0.5, 0.0834], ["Ge", 0.7368, 0.7578, 0.0855], ["Ge", 0.1233, 0.3654, 0.0463], ["Ge", 0.357, 0.0941, 0.0377], ["Ge", 0.1199, 0.862, 0.0398], ["Ge", 0.3718, 0.6132, 0.0356], ["Ge", 0.6113, 0.3608, 0.0405], ["Ge", 0.8713, 0.1146, 0.042], ["Ge", 0.6068, 0.8608, 0.0344], ["Ge", 0.8606, 0.6167, 0.0516], ["Ge", 0.9812, 0.2647, 0.0036], ["Ge", 0.2244, 0.9535, 0.9812], ["Ge", 0.9707, 0.7322, 0.0062], ["Ge", 0.258, 0.4505, 0.9965], ["Ge", 0.4672, 0.2398, 0.9967], ["Ge", 0.7756, 0.9624, 0.9999], ["Ge", 0.4523, 0.7466, 0.9799], ["Ge", 0.764, 0.4812, 0.0066], ["In", 0.5707, 0.2555, 0.7886], ["O", 0.2161, 0.4767, 0.852], ["O", 0.039, 0.0582, 0.4772], ["Mg", 0.1383, 0.181, 0.5015], ["O", 0.5218, 0.4249, 0.9008], ["In", 0.9557, 0.8076, 0.8411], ["Mg", 0.7661, 0.1306, 0.9082], ["In", 0.3494, 0.9755, 0.6509], ["Mg", 0.4053, 0.3199, 0.5192], ["O", 0.0777, 0.531, 0.5644], ["Mg", 0.3275, 0.0007, 0.7486], ["O", 0.002, 0.7581, 0.7204], ["O", 0.1255, 0.4671, 0.7641], ["O", 0.9477, 0.3313, 0.8239], ["In", 0.0173, 0.9117, 0.6299], ["Mg", 0.8525, 0.2238, 0.7877], ["In", 0.6688, 0.8434, 0.5253], ["O", 0.7579, 0.4069, 0.6669], ["O", 0.4997, 0.4751, 0.5275], ["O", 0.1701, 0.9151, 0.7484], ["O", 0.0441, 0.2596, 0.955], ["O", 0.3511, 0.8846, 0.4491], ["O", 0.4037, 0.9542, 0.5783], ["O", 0.3829, 0.9077, 0.8796], ["Mg", 0.5031, 0.4641, 0.8401], ["Mg", 0.8045, 0.3969, 0.8609], ["In", 0.6272, 0.5455, 0.6551], ["O", 0.4693, 0.1412, 0.7486], ["O", 0.1835, 0.1604, 0.8735], ["Mg", 0.0402, 0.4637, 0.8475], ["O", 0.0482, 0.301, 0.5341], ["In", 0.9627, 0.2159, 0.5852], ["Mg", 0.3587, 0.6551, 0.6663], ["Mg", 0.0114, 0.4464, 0.9453], ["Mg", 0.6269, 0.109, 0.4983], ["O", 0.7031, 0.2579, 0.4771], ["O", 0.9378, 0.4849, 0.8938], ["O", 0.8416, 0.5966, 0.7425], ["In", 0.7293, 0.9959, 0.8337], ["O", 0.2683, 0.27, 0.4822], ["Mg", 0.3298, 0.2294, 0.7268], ["O", 0.2845, 0.81, 0.6637], ["O", 0.7031, 0.9651, 0.4722], ["Mg", 0.5555, 0.243, 0.8859], ["O", 0.5517, 0.4024, 0.6202], ["O", 0.2779, 0.6589, 0.4696], ["O", 0.7171, 0.5287, 0.9571], ["O", 0.1397, 0.2395, 0.6089], ["O", 0.6447, 0.8042, 0.5911], ["Mg", 0.8554, 0.6262, 0.9141], ["O", 0.8469, 0.4258, 0.4454], ["In", 0.1171, 0.1486, 0.6661], ["O", 0.4721, 0.056, 0.4784], ["In", 0.0611, 0.2869, 0.7639], ["In", 0.546, 0.09, 0.5905], ["Mg", 0.6688, 0.8398, 0.6527], ["Mg", 0.307, 0.1746, 0.8266], ["Mg", 0.1742, 0.7892, 0.7089], ["O", 0.0814, 0.8025, 0.5174], ["O", 0.1881, 0.4627, 0.9481], ["Mg", 0.2007, 0.8948, 0.8038], ["Mg", 0.5642, 0.7494, 0.7337], ["O", 0.2968, 0.7556, 0.8086], ["In", 0.935, 0.4494, 0.5294], ["O", 0.4934, 0.7942, 0.5176], ["Mg", 0.9358, 0.3713, 0.6827], ["O", 0.7329, 0.2921, 0.8993], ["O", 0.6449, 0.6746, 0.7789], ["Mg", 0.8183, 0.7502, 0.6003], ["O", 0.991, 0.0156, 0.6862], ["Mg", 0.0937, 0.597, 0.6215], ["O", 0.4795, 0.6426, 0.622], ["O", 0.7543, 0.6751, 0.6511], ["Mg", 0.7266, 0.301, 0.7122], ["O", 0.2228, 0.6853, 0.8964], ["In", 0.1672, 0.6485, 0.5213], ["O", 0.4585, 0.8764, 0.7523], ["In", 0.0163, 0.6103, 0.7584], ["O", 0.4075, 0.5003, 0.7835], ["Mg", 0.7268, 0.5694, 0.4675], ["Mg", 0.0714, 0.9664, 0.5297], ["O", 0.8232, 0.9184, 0.6322], ["O", 0.9951, 0.1149, 0.7833], ["O", 0.5608, 0.5831, 0.4552], ["O", 0.3305, 0.6481, 0.5514], ["O", 0.79, 0.0225, 0.9515], ["O", 0.4735, 0.6378, 0.8612], ["Mg", 0.8007, 0.9879, 0.5773], ["In", 0.415, 0.5101, 0.5841], ["O", 0.5448, 0.2269, 0.5395], ["O", 0.7554, 0.7346, 0.4767], ["O", 0.5505, 0.2266, 0.9525], ["O", 0.8873, 0.3911, 0.9883], ["Mg", 0.026, 0.0993, 0.8435], ["Mg", 0.2013, 0.2278, 0.9338], ["O", 0.6109, 0.3819, 0.7427], ["O", 0.9979, 0.6382, 0.9635], ["O", 0.2767, 0.0896, 0.698], ["In", 0.8194, 0.0798, 0.6649], ["O", 0.2544, 0.6325, 0.7186], ["O", 0.1107, 0.2997, 0.7017], ["Mg", 0.907, 0.6571, 0.6804], ["O", 0.6707, 0.4155, 0.8204], ["Mg", 0.7079, 0.511, 0.7712], ["Mg", 0.3704, 0.958, 0.5155], ["Mg", 0.3806, 0.7489, 0.9002], ["Mg", 0.0937, 0.7388, 0.9268], ["O", 0.0027, 0.5725, 0.4811], ["O", 0.988, 0.7334, 0.6257], ["O", 0.4106, 0.3933, 0.4429], ["Mg", 0.1656, 0.3788, 0.5758], ["O", 0.7678, 0.5148, 0.5206], ["O", 0.3623, 0.3685, 0.6937], ["O", 0.9384, 0.7756, 0.9004], ["O", 0.8447, 0.8287, 0.5476], ["Mg", 0.4323, 0.8853, 0.8181], ["O", 0.6586, 0.0181, 0.5473], ["Mg", 0.9233, 0.7637, 0.499], ["O", 0.7099, 0.1404, 0.7973], ["In", 0.1943, 0.4669, 0.6939], ["In", 0.5786, 0.0077, 0.721], ["O", 0.3384, 0.3227, 0.9779], ["O", 0.0376, 0.6489, 0.8208], ["Mg", 0.3991, 0.3148, 0.6355], ["O", 0.7083, 0.1318, 0.7087], ["Mg", 0.2965, 0.5253, 0.9069], ["O", 0.0206, 0.5215, 0.6715], ["In", 0.2249, 0.9854, 0.8919], ["Mg", 0.9242, 0.9314, 0.9267], ["O", 0.6923, 0.8515, 0.7147], ["O", 0.2435, 0.2598, 0.7792], ["O", 0.2217, 0.0561, 0.5319], ["O", 0.849, 0.8748, 0.7973], ["Mg", 0.6236, 0.7028, 0.8357], ["O", 0.1096, 0.9106, 0.9405], ["O", 0.8831, 0.3135, 0.7379], ["Mg", 0.2057, 0.6498, 0.841], ["O", 0.5965, 0.871, 0.8411], ["Mg", 0.6447, 0.3703, 0.9402], ["O", 0.325, 0.8366, 0.9672], ["O", 0.8808, 0.0362, 0.8734], ["Mg", 0.0099, 0.9742, 0.7445], ["Mg", 0.2658, 0.4198, 0.799], ["O", 0.8802, 0.8464, 0.9838], ["O", 0.4518, 0.2751, 0.8366], ["O", 0.9258, 0.2254, 0.6475], ["Mg", 0.2535, 0.1129, 0.5861], ["O", 0.5078, 0.611, 0.7022], ["O", 0.266, 0.0736, 0.9492], ["O", 0.5442, 0.7947, 0.9364], ["O", 0.4134, 0.619, 0.9457], ["Mg", 0.7188, 0.3132, 0.6194], ["O", 0.32, 0.0152, 0.8082], ["O", 0.2529, 0.53, 0.6352], ["O", 0.9115, 0.8674, 0.446], ["O", 0.7239, 0.6354, 0.8777], ["In", 0.4629, 0.7816, 0.5811], ["In", 0.5789, 0.6018, 0.9141], ["Mg", 0.3512, 0.6563, 0.7667], ["O", 0.6211, 0.0783, 0.8817], ["Mg", 0.4441, 0.6318, 0.4992], ["Mg", 0.4674, 0.4617, 0.7292], ["O", 0.5326, 0.9543, 0.6608], ["O", 0.8199, 0.3347, 0.57], ["O", 0.1722, 0.0066, 0.6254], ["O", 0.9684, 0.035, 0.5744], ["In", 0.6595, 0.3697, 0.5312], ["O", 0.3303, 0.351, 0.5731], ["Mg", 0.7876, 0.7635, 0.7557], ["O", 0.0954, 0.93, 0.8471], ["O", 0.395, 0.1491, 0.6216], ["O", 0.7096, 0.1409, 0.6159], ["Mg", 0.5466, 0.9325, 0.897]]}, "definitions": "The barrier for holes is the channel's valence edge less the insulator's, and that for electrons is the insulator's conduction edge less the channel's. By our own rule, the glass's valence edge passes over one filled level for every 20 anions, which in oxides usually puts it 0.2 to 0.7 eV under the highest, and with nitrogen can put it further. Its conduction edge passes over up to as many empty levels that are spread over fewer than ten atoms.", "run_times": ["r²SCAN and HSE06 on the channel's crystal in our DFT code (8 atoms): 44 s on 16 vCPUs (Intel Xeon).", "melt, quench and vibrations of the glass with PET-MAD, 6 runs (129 atoms): 2,327 to 3,607 s each on 4 vCPUs (AMD EPYC).", "r²SCAN relaxation of the glass in our DFT code, 6 runs (129 atoms): 152 to 751 s each on 16 vCPUs (Intel Xeon).", "levels of the glass in our DFT code, once with HSE06 and twice with dielectric-dependent PBE0, 6 runs (129 atoms): 602 to 876 s each on 16 vCPUs (Intel Xeon).", "melt and quench of the insulator on the channel with PET-MAD, 10 runs (261 atoms): 727 to 1,383 s each on 16 vCPUs (AMD EPYC, Intel Xeon).", "r²SCAN relaxation of the stack in our DFT code, 10 runs (261 atoms): 333 to 827 s each on 16 vCPUs (Intel Xeon)."]}